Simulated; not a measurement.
{"formula": "AmBrCl2", "space_group": "Pm", "property": "relaxed structure and formation energy", "method": {"name": "r²SCAN+rVV10", "program": "dft", "known_error": "On compounds of Pa to Cm in our tests, with or without rVV10, it missed over 50 measured formation enthalpies by 0.07 to 0.08 eV per atom and 147 volumes by 2.2% on average."}, "notes": ["DFT took every step of the relaxation. No distortion of lower symmetry was looked for, except any that an order of spins or orbitals brings, so the crystal may be unstable against one.", "The values with spin–orbit coupling rest on a further run, with no atom moved and the spins started along c. All the others leave it out. With Pa to Cm we haven't tested the coupling's effect on the formation energy against measurement, and it can differ much between functionals and between programs.", "The hull is built from a list of measured and predicted phases of these elements, in the same method. Most of those were relaxed by a learned potential and then loosely by DFT, which in a few left the potential's cell as it was.", "In our tests the cohesive energies of Th to Cm missed by up to 1 eV per atom.", "The density takes Am's mass number as 243.", "A label such as Am1 counts that element's sites, in the structure's order.", "Nearly all the compounds of Am from which the hull is built are copies of like elements' compounds, so a missing competing phase is likelier than usual.", "A partly filled 5f shell has several states in r²SCAN, and a calculation can end in one that is up to 0.1 eV per atom above the lowest, with another gap and another ranking of the magnetic orders. In our tests against measurement, r²SCAN bound trivalent americium too weakly, by about 0.8 eV for each Am atom, and tetravalent by 0.4. So it can make americium divalent where it really isn't.", "The moments on americium are the spins alone, without the orbital moment. In trivalent americium, the usual kind, the orbital moment cancels the spin, so americium may really have no moment.", "Americium has no stable isotope, so this crystal is radioactive.", "Its two gaps alone don't show whether spin–orbit coupling has inverted the bands.", "With spin–orbit coupling a gap in r²SCAN+rVV10 is usually too narrow, unless the bands are inverted, so it needn't be nearer the real one than the gap without.", "r²SCAN+rVV10 can choose the wrong magnetic order, or give one to a crystal that really has none."], "values": {"formation_energy_eV_per_atom": -2.211, "energy_above_hull_meV_per_atom": 5, "cohesive_energy_eV_per_atom": 3.89, "band_gap_eV": 0.42, "gap_is_direct": false, "least_direct_gap_eV": 0.48, "density_g_per_cm3": 6.27, "volume_Å3_per_atom": 26.07, "magnetic_order": "ferromagnetic", "kind_of_order_is_decided_in_this_method": true, "net_moment_μB_per_formula_unit": 6.0, "formation_energy_with_spin_orbit_eV_per_atom": -2.233, "band_gap_with_spin_orbit_eV": 0.19, "dimensions_of_bonding": 3, "is_polar": true, "nearest_neighbours_Å": {"Am–Cl": 2.84, "Am–Br": 2.99}, "neighbours": {"Am1": "7 Cl at 2.84 to 2.93 Å and 2 Br at 3.05 and 3.08 Å [AmCl₇Br₂ tricapped trigonal prism]", "Am2": "5 Cl at 2.87 to 2.97 Å and 4 Br (2 at 2.99 and 2 at 3.04 Å) [AmCl₅Br₄ tricapped trigonal prism]", "Br1": "3 Am (2 at 3.04 and 1 at 3.05 Å)", "Br2": "3 Am (2 at 2.99 and 1 at 3.08 Å)", "Cl1, Cl2 and Cl3": "3 Am at 2.87 to 2.97 Å", "Cl4": "3 Am (2 at 2.84 and 1 at 2.92 Å)"}, "lowest_mixture_of_other_formulas": [{"formula": "AmCl3", "space_group": "P6_3/m", "share_of_atoms": 0.667, "formation_energy_eV_per_atom": -2.402}, {"formula": "AmBr3", "space_group": "Cmcm", "share_of_atoms": 0.333, "formation_energy_eV_per_atom": -1.842, "structure_is_by_analogy": true}], "energy_above_that_mixture_meV_per_atom": 5}, "structure": {"cell": {"a": 7.398, "b": 4.277, "c": 7.526, "beta": 118.87}, "sites": [["Am", "1a", 0, 0, 0], ["Am", "1b", 0.3291, 0.5, 0.6668], ["Br", "1a", 0.0181, 0, 0.4132], ["Br", "1a", 0.5791, 0, 0.6109], ["Cl", "1a", 0.358, 0, 0.9397], ["Cl", "1b", 0.2637, 0.5, 0.2447], ["Cl", "1b", 0.7357, 0.5, 0.0118], ["Cl", "1b", 0.9773, 0.5, 0.7418]], "relaxed_in": "r²SCAN+rVV10", "before_relaxation": {"source": "a guess, made by putting other elements into another crystal's structure, with its cell estimated from like compounds, by learned potentials and a fit to DFT's volumes", "space_group": "Pm", "cell": {"a": 7.42, "b": 4.262, "c": 7.518, "beta": 118.71}, "sites": [["Am", "1a", 0, 0, 0], ["Am", "1b", 0.3303, 0.5, 0.6684], ["Br", "1a", 0.031, 0, 0.4153], ["Br", "1a", 0.5802, 0, 0.6148], ["Cl", "1a", 0.3604, 0, 0.9339], ["Cl", "1b", 0.2607, 0.5, 0.238], ["Cl", "1b", 0.7448, 0.5, 0.014], ["Cl", "1b", 0.9836, 0.5, 0.7403]]}}, "notes_on_the_results": {"notes": ["Through its 2 Br and 7 Cl, Am1 shares faces with 2 Am, and edges with 6 Am. Through its 4 Br and 5 Cl, Am2 shares faces with 2 Am, and edges with 6 Am.", "The formation energy is relative to double hcp Am (antiferromagnetic in r²SCAN+rVV10, unlike the real metal), solid Br₂ and Cl₂ molecules.", "Another structure of this formula, one built by analogy with a form of NdBrCl₂, in space group P2_1/m, lies 5 meV per atom below the crystal, which counts as a tie, and has nearly the same volume.", "The relaxed crystal is itself among the listed phases, one built by analogy with a form of PrBrCl₂.", "The band gap is indirect, from the zone-boundary point k = (0, 0, 0.5) to a point near k = (0, 0.27, 0.48). Both edges of the gap belong to the majority spin. The least direct gap within one spin lies at a point near k = (0.45, 0.24, −0.48). r²SCAN puts the filled 5f levels of americium too high and the empty ones too low, so the real gap may be much wider than r²SCAN's, as it was by 1.5 to 2 eV in our tests of three dioxides. Here k is in the reciprocal axes of the conventional cell."]}, "run_times": {"relaxation_and_ground_state": ["r²SCAN+rVV10 single point, 6 runs (8 atoms, spin-polarised): from 2.0 min (96 k-points, light settings) to 2.4 min (48 k-points) on 4 vCPUs (Intel Xeon), summing to 13 min.", "r²SCAN+rVV10 single point, 14 runs (spin-polarised): from 14 s (16 atoms, 48 k-points, light settings) to 11 min (32 atoms, 60 k-points) on 16 vCPUs, summing to 25 min.", "r²SCAN+rVV10 relaxation (8 atoms, 96 k-points, spin-polarised, 7 steps): 77 s on 16 vCPUs (AMD EPYC).", "r²SCAN+rVV10 single point with band energies, 3 runs (8 atoms, 240 k-points, spin-polarised): from 36 s (bands at 10 k-points) to 1.9 min (bands at 88 k-points) on 16 vCPUs, summing to 3.2 min.", "r²SCAN+rVV10 single point with band energies (8 atoms, 60 k-points, bands at 20 k-points, spin-polarised): 3.6 min on 4 vCPUs (Intel Xeon).", "r²SCAN+rVV10+SOC single point with band energies, 2 runs (8 atoms, 60 k-points): 4.0 min (bands at 20 k-points) and 11 min (with a search for the band edges over many further k-points) on 16 vCPUs (Intel Xeon).", "Together these used 13 vCPU-hours."]}}